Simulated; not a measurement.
{"formula": "CaHfGeO5", "space_group": "C2/c", "property": "phonon spectrum", "method": {"name": "harmonic phonons by finite displacements in r²SCAN", "program": "Our DFT code for the forces and phonopy 4.13 for the interpolation, with our own scripts for the force constants and sums", "known_error": "In our tests of r²SCAN, 11 of 136 crystals with a measured structure had an imaginary mode, and in 7 crystals whose lowest mode was at 20i to 73i cm⁻¹, VASP's lay within 9 cm⁻¹ of it."}, "notes": ["The force constants are from frozen waves at 6 distinct wavevectors, on a superlattice that is at least 11 Å across.", "The LO–TO splitting is from Born charges and ε∞ found by perturbation theory in our DFT code with r²SCAN.", "The zone's boundary is listed only where a wave doubles the cell.", "The dispersion's lines are in the reciprocal axes of the conventional cell, and run from Γ up to the wave that doubles the primitive cell. A point with * is interpolated, which is least sure for the lowest branches, and can make a real mode imaginary. At ζ = 0 the longitudinal modes have their shift for that direction. A mode with * that lies below the lowest calculated one may be the interpolation's own error.", "A negative frequency is an imaginary one.", "Wavevectors q are in the reciprocal axes of the conventional cell. After ≡ comes the shortest equivalent one.", "The values leave out spin–orbit coupling.", "The remaining notes are on the crystal's structure and ground state.", "The gap in r²SCAN is typically 20 to 30% too narrow, by our tests."], "caution": "Some of these results are doubtful; see the notes after them.", "values": {"has_imaginary_modes": true, "most_imaginary_frequency_cm-1": -38, "most_imaginary_at": "q = (1, 0, 0) ≡ (0, 1, 0)", "highest_frequency_cm-1": 877, "optical_frequencies_at_gamma_cm-1": [-10, 51, 97, 98, 107, 140, 141, 141, 180, 184, 192, 197, 210, 216, 221, 229, 238, 243, 264, 272, 277, 280, 328, 330, 344, 365, 374, 408, 412, 432, 434, 438, 475, 476, 516, 544, 696, 710, 719, 734, 748, 751, 817, 844, 870], "frequencies_at_zone_boundary_cm-1": {"q = (1, 0, 0) ≡ (0, 1, 0)": [-38, 6, 65, 85, 111, 112, 127, 128, 136, 155, 165, 170, 196, 196, 201, 201, 208, 237, 237, 243, 245, 258, 272, 301, 310, 312, 317, 322, 390, 407, 407, 409, 409, 451, 462, 472, 498, 521, 542, 703, 720, 738, 748, 752, 810, 818, 856, 860], "q = (1/2, 1/2, 0)": [-33, 54, 57, 67, 90, 111, 128, 142, 142, 144, 155, 173, 175, 190, 195, 202, 208, 211, 236, 242, 243, 268, 284, 297, 303, 314, 320, 347, 382, 384, 414, 416, 432, 436, 448, 488, 511, 511, 543, 709, 713, 738, 740, 743, 807, 823, 842, 877], "q = (1/2, 1/2, 1/2)": [39, 46, 72, 86, 97, 109, 119, 132, 143, 146, 154, 166, 181, 195, 198, 201, 206, 227, 236, 247, 270, 272, 275, 281, 291, 312, 332, 338, 379, 388, 408, 413, 429, 437, 453, 456, 496, 510, 664, 685, 712, 728, 746, 756, 792, 814, 851, 872], "q = (1, 0, 1/2) ≡ (0, 1, 1/2)": [39, 39, 99, 99, 107, 107, 131, 131, 144, 144, 163, 163, 179, 179, 215, 215, 226, 226, 242, 242, 255, 255, 285, 285, 297, 297, 349, 349, 378, 378, 409, 409, 434, 434, 450, 450, 501, 501, 665, 665, 732, 732, 746, 746, 812, 812, 857, 857], "q = (0, 0, 1/2)": [50, 50, 60, 60, 91, 91, 113, 113, 145, 145, 162, 162, 185, 185, 205, 205, 222, 222, 242, 242, 265, 265, 269, 269, 307, 307, 349, 349, 375, 375, 414, 414, 422, 422, 455, 455, 500, 500, 688, 688, 706, 706, 744, 744, 822, 822, 860, 860]}, "dispersion_cm-1": {"(ζ, 0, 0)": {"ζ = 0": [-10, 0, 0, 0, 52, 97, 98, 107, 140, 141, 141, 182, 184, 192, 208, 210, 216, 222, 238, 243, 256, 264, 277, 280, 328, 330, 344, 352, 370, 374, 408, 412, 432, 438, 475, 476, 480, 516, 544, 710, 719, 727, 734, 751, 817, 833, 844, 870], "ζ = 1/2*": [23, 36, 55, 79, 89, 115, 119, 136, 148, 152, 167, 170, 185, 186, 189, 196, 206, 223, 235, 240, 249, 269, 277, 283, 308, 313, 329, 355, 382, 392, 397, 416, 430, 434, 448, 477, 504, 523, 542, 709, 721, 731, 738, 750, 808, 819, 848, 872], "ζ = 1": [-38, 6, 65, 85, 111, 112, 127, 128, 136, 155, 165, 170, 196, 196, 201, 201, 208, 237, 237, 243, 245, 258, 272, 301, 310, 312, 317, 322, 390, 407, 407, 409, 409, 451, 462, 472, 498, 521, 542, 703, 720, 738, 748, 752, 810, 818, 856, 860]}, "(0, ζ, 0)": {"ζ = 0": [-10, 0, 0, 0, 51, 97, 98, 107, 140, 141, 141, 180, 184, 192, 197, 216, 221, 229, 229, 242, 243, 264, 272, 280, 284, 328, 330, 365, 367, 408, 412, 432, 434, 438, 452, 475, 513, 516, 544, 696, 710, 734, 748, 751, 809, 836, 844, 870], "ζ = 1/2*": [-41, 26, 48, 68, 105, 108, 119, 121, 136, 138, 150, 171, 187, 191, 197, 199, 206, 226, 238, 240, 252, 271, 271, 294, 298, 319, 326, 342, 379, 399, 408, 413, 423, 453, 467, 473, 505, 517, 544, 698, 713, 736, 749, 749, 809, 826, 856, 864], "ζ = 1": [-38, 6, 65, 85, 111, 112, 127, 128, 136, 155, 165, 170, 196, 196, 201, 201, 208, 237, 237, 243, 245, 258, 272, 301, 310, 312, 317, 322, 390, 407, 407, 409, 409, 451, 462, 472, 498, 521, 542, 703, 720, 738, 748, 752, 810, 818, 856, 860]}, "(0, 0, ζ)": {"ζ = 0": [-10, 0, 0, 0, 76, 98, 99, 107, 140, 141, 155, 184, 184, 192, 204, 210, 216, 225, 238, 243, 251, 264, 277, 280, 287, 328, 330, 344, 374, 402, 408, 412, 432, 436, 438, 475, 476, 516, 654, 697, 710, 719, 734, 751, 817, 833, 844, 870], "ζ = 1/4*": [27, 34, 41, 67, 74, 93, 96, 117, 141, 145, 158, 170, 185, 190, 205, 211, 217, 223, 241, 241, 254, 267, 274, 275, 293, 322, 335, 349, 371, 395, 410, 413, 421, 432, 446, 465, 488, 511, 666, 700, 705, 713, 739, 749, 819, 828, 850, 867], "ζ = 1/2": [50, 50, 60, 60, 91, 91, 113, 113, 145, 145, 162, 162, 185, 185, 205, 205, 222, 222, 242, 242, 265, 265, 269, 269, 307, 307, 349, 349, 375, 375, 414, 414, 422, 422, 455, 455, 500, 500, 688, 688, 706, 706, 744, 744, 822, 822, 860, 860]}}, "density_of_states": {"bin_width_cm-1": 50, "percent_of_modes": [3, 6, 10, 10, 11, 9, 7, 5, 9, 5, 3, 1, 1, 1, 8, 1, 5, 3], "percent_imaginary": 0.8}, "mean_frequency_cm-1": null, "zero_point_energy_meV_per_atom": null, "vibrational_entropy_J_per_K_mol_atoms": null, "isochoric_heat_capacity_J_per_K_mol_atoms": null}, "structure": {"cell": {"a": 6.829, "b": 9.104, "c": 7.44, "beta": 113.41}, "sites": [["Ca", "4e", 0, 0.3295, 0.25], ["Hf", "4a", 0, 0, 0], ["Ge", "4e", 0, 0.6788, 0.25], ["O", "4e", 0, 0.0838, 0.25], ["O", "8f", 0.1112, 0.2104, 0.6212], ["O", "8f", 0.1796, 0.4425, 0.9179]], "relaxed_in": "r²SCAN", "starting_structure": "a calculated one from the Alexandria database"}, "ground_state": {"method": "r²SCAN", "program": "our DFT code", "energy_above_hull_meV_per_atom": 0, "magnetic_order": "none"}, "notes_on_the_results": {"notes": ["There are imaginary modes at 3 of the 6 wavevectors that were calculated. The lowest calculated mode is 38i cm⁻¹ at the zone-boundary point q = (1, 0, 0) ≡ (0, 1, 0). It has 65% of its kinetic energy on Ca, 19% on Hf and 15% on O. Ca moves furthest. So the crystal would distort at 0 K, unless zero-point motion prevents it. Heat can make such a structure stable, which harmonic phonons can't show.", "The optical frequencies at Γ are without the shift of the longitudinal modes, which takes none above the highest.", "The sums over the modes don't count as values, since they need every mode to be real. With every imaginary mode, which is 0.8% of all, taken as a real one of the same size, the sums over the zone give a mean frequency of 361 cm⁻¹, a zero-point energy of 67.1 meV per atom, and at 298 K an entropy of 21.5 and a heat capacity of 18.9 J/(K·mol of atoms). The lowest gap in the spectrum runs from 523 to 542 cm⁻¹."]}, "run_times": {"this_property": ["Our DFT code, r²SCAN single point, 31 runs (16 atoms, 4×4×4 k-mesh): 18 to 29 s each on 4 vCPUs (AMD EPYC), summing to 13 min.", "Our DFT code, r²SCAN single point, 92 runs (32 atoms, 32 k-points): 13 to 21 s each on 16 vCPUs (AMD EPYC), summing to 26 min.", "Our DFT code, r²SCAN DFPT permittivity and Born charges with their ground state (16 atoms, 45 k-points, further k-points of its own for the field's response): 19 s on 16 vCPUs (AMD EPYC).", "phonopy, phonon spectrum and thermal properties from given force constants (16 atoms): 7 s on 4 vCPUs (AMD EPYC).", "phonopy, phonon density of states from given force constants (16 atoms): 4 s on 4 vCPUs (AMD EPYC).", "phonopy, phonon dispersion from given force constants (16 atoms): 2 s on 4 vCPUs (AMD EPYC).", "Together these used 7.8 vCPU-hours."]}}